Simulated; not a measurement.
{"property": "XPS core-level shifts at a defect", "host": "monoclinic ZrO₂", "formula": "ZrO2", "space_group": "P2_1/c", "defect": "Ga on a site of Zr next to an interstitial F", "symbol": "Ga_Zr–F_i(0)", "charge": 0, "series": ["Core-level shifts of F in monoclinic ZrO₂", "Core-level shifts of Ga in monoclinic ZrO₂", "Core-level shifts of the host's atoms around a guest on a site of Zr next to an interstitial F in monoclinic ZrO₂"], "method": "Every value is calculated by DFT, and not measured, in the plane-wave PAW program VASP 6.6.1. The cell has 144 sites, on a lattice from r²SCAN in our DFT code, with one mean-value k-point, a cutoff of 410 eV, a finer grid for the density than usual and the PAW files F, Ga_d_GW, O and Zr_sv. The start is the lowest state of this charge in an earlier search of many sites, shapes and spins, in r²SCAN and HSE06. Its relaxation is in the meta-GGA r²SCAN, as a closed shell. That state's bonds, charges and core levels are used to choose at most three atoms, within 5.5 Å of the defect. On that structure, r²SCAN, the screened hybrid HSE06 and the GGA PBEsol give each one's binding energy as the difference of two total energies (ΔSCF), without and with a whole core hole. Its electron leaves the cell, the valence electrons relax, and the atoms and the other core electrons are held. The hole has no spin, and there is no spin–orbit coupling. Such an energy holds a constant of the PAW file, so only its shift is given, from a reference in the same supercell. Our own code aligns each cell with the perfect one by its far atoms' core levels, and takes out the potential of a charged defect's images, as Kumagai and Oba's point charges (Phys. Rev. B 89, 195205) in the crystal's calculated static permittivity. Bader charges are from critic2, with the smooth valence density summed in the whole density's basins, so they can differ from all-electron ones. The warm-ups start from neutral atoms' density, which in a charged cell draws a harmless warning from VASP's mixer (BRMIX).", "definitions": "A positive shift is to a higher binding energy. It's that between two peaks of one sample, with one Fermi level, in the limit of few defects. A defect that moves the Fermi level also moves all the peaks together, which isn't counted. A charged defect's own potential is counted, with no screening by free carriers or by a nearby defect of the other sign. The initial-state part is from the Kohn–Sham core level in the ground state, and the screening part is the rest, which is negative where the electrons screen the hole better than at the reference. The final state is the one that an SCF with a closed shell reached, and there are no satellites, widths or intensities. Few atoms lie beside a dilute defect, so a shift doesn't show that its peak could be seen. A small v is a vacancy.", "lab_check": "This method missed its lab check, whose mark was a mean miss of 25%. On 36 shifts of a host's atom with one or two known bonds changed, r²SCAN's mean miss was 0.63 eV, or 56% of the measured shifts' mean size (59% in HSE06 and 52% in PBEsol). Of the 34 that were measured at 0.3 eV or more, it gave 33 the right sign and 1 almost no shift, but it gave the smaller shift of Si–H in silicon the wrong sign. All are lines of O, C, Si, Ge or As, so no metal's line was checked, and none was measured at a lone defect in a bulk crystal. They are of the same bond at a surface, at an interface or in a film, where its strain, screening and charge differ. Our shift was too large in 13 of the 14 where our defect was charged (mostly O–H), and too small in 15 of the 22 where it was neutral. On 6 shifts between two forms of a guest, mostly in heavily doped or implanted samples, r²SCAN's mean miss was 2.55 eV (89%), with every sign right. Most of that miss is from two shifts in SiO₂ between forms of opposite charge, which it made about 2.5 times too large.", "known_error": "In our tests in r²SCAN, a cell about twice as large moved 35 shifts at 16 charged defects by a mean 0.02 eV (1.5% of their mean size) and at most 0.08, and 12 shifts at 6 neutral ones by a mean 0.04 eV (6%) and at most 0.15, at a deep defect in silicon. A cutoff of 600 eV with harder PAW files for the light elements moved 20 shifts by a mean 0.01 eV (0.7%). Like atoms' core levels in the perfect cells differ by up to 0.04 eV, and mostly by under 0.01, so a shift of under 0.1 eV means little. Searching 61 defects again, with three times the random moves, found a lower state at 7 of their 183 stable charges (4%).", "lines": [{"line": "F 1s", "atom": "F2", "which": "the defect's own F", "neighbours_in_r²SCAN": "2 Zr at 2.15 to 2.19 Å, 7 O at 2.40 to 2.79 Å and 1 Ga at 2.52 Å", "Bader_charge_in_r²SCAN_e": -0.8, "against": "the line of F_O(+1) in the same crystal", "shift_eV": {"r²SCAN": -1.27, "HSE06": -1.31, "PBEsol": -1.21}, "agreement_between_methods": "The three methods agree on the sign. They span 0.10 eV, or 8% of their mean size.", "parts_in_r²SCAN_eV": {"initial_state": -1.14, "screening": -0.13}, "alignment_and_images_included_in_r²SCAN_eV": -0.19, "reference_sites_in_r²SCAN": [{"neighbours": "3 Zr at 2.17 to 2.30 Å and 6 O at 2.50 to 2.80 Å", "Bader_charge_e": -0.81}]}, {"line": "Ga 2p", "atom": "Ga3", "which": "the defect's own Ga", "neighbours_in_r²SCAN": "5 O at 1.91 to 2.34 Å", "Bader_charge_in_r²SCAN_e": 1.97, "against": "the line of Ga_Zr(-1) in the same crystal", "shift_eV": {"r²SCAN": 0.36, "HSE06": 0.36, "PBEsol": 0.36}, "agreement_between_methods": "The three methods agree on the sign. They span 0.00 eV, or 0% of their mean size.", "parts_in_r²SCAN_eV": {"initial_state": 0.35, "screening": 0.01}, "alignment_and_images_included_in_r²SCAN_eV": 0.22, "reference_sites_in_r²SCAN": [{"neighbours": "6 O at 1.93 to 2.25 Å", "Bader_charge_e": 1.99}]}, {"line": "O 1s", "atom": "O8", "which": "the O whose bonds the defect changes most, or one of several such, which is on or near a site of its own, 2.0 Å from the nearest part of the defect", "neighbours_in_r²SCAN": "1 Ga at 2.00 Å and 3 Zr at 2.23 to 2.36 Å", "Bader_charge_in_r²SCAN_e": -1.35, "against": "the line of O on the same kind of site in the perfect crystal", "shift_eV": {"r²SCAN": 0.1, "HSE06": 0.09, "PBEsol": 0.08}, "shift_from_the_mean_line_of_all_its_sites_eV": {"r²SCAN": 0.32, "HSE06": 0.34, "PBEsol": 0.3}, "agreement_between_methods": "The three methods agree that it's within 0.1 eV of zero. They span 0.02 eV.", "parts_in_r²SCAN_eV": {"initial_state": 0.18, "screening": -0.08}, "alignment_and_images_included_in_r²SCAN_eV": -0.03, "reference_sites_in_r²SCAN": [{"is_this_atom's": true, "share": 0.5, "neighbours": "4 Zr at 2.15 to 2.27 Å", "Bader_charge_e": -1.36, "shift_from_the_mean_eV": 0.22}, {"share": 0.5, "neighbours": "3 Zr at 2.05 to 2.16 Å", "Bader_charge_e": -1.3, "shift_from_the_mean_eV": -0.22}]}], "structure_in_r²SCAN": {"shape": "One O lies between the sites, with 1 O at 1.49 Å and 3 Zr at 2.19 to 2.54 Å. One F lies 0.90 Å from a 3-fold site of O, with 2 Zr at 2.15 to 2.19 Å, 7 O at 2.40 to 2.79 Å and 1 Ga at 2.52 Å. One Ga lies on a 7-fold site of Zr, with 5 O at 1.91 to 2.34 Å. The site of O that holds F is of kind 2 of 2, which has 3 Zr at 2.05 to 2.16 Å in the perfect crystal.", "largest_force_eV_per_Å": 0.03, "triplet_above_the_closed_shell_at_this_structure_and_k_point_eV": 3.92, "nearest_and_most_shifted_atoms": {"columns": "atom, x, y and z (Å from the defect's middle), Bader charge (e), and initial-state shift (eV; F 1s, Ga 2p, O 1s and Zr 3d) from its own site in the perfect crystal, or for one of the defect's own atoms from its reference", "rows": ["O1 0.133 0.181 -1.963 -0.67 +2.29", "F2 -0.660 -0.760 0.094 -0.80 -1.14", "Ga3 0.527 0.579 1.869 +1.97 +0.35", "O4 0.238 -0.968 -2.899 -0.75 +2.92", "O5 -0.578 -0.821 2.551 -1.28 -0.14", "O6 -0.995 1.581 1.266 -1.29 +0.17", "O7 1.261 1.939 3.039 -1.34 +0.08", "O8 1.843 -0.413 0.743 -1.35 +0.18", "Zr9 1.016 -1.648 -0.925 +2.68 +0.41", "Zr10 -1.842 0.961 -0.565 +2.69 +0.42", "Zr11 1.491 0.676 -3.609 +2.67 +0.11", "O12 1.815 -0.582 3.441 -1.34 -0.36", "O13 -3.070 -0.552 0.718 -1.35 -0.14", "O14 -0.665 -2.820 -1.367 -1.29 -0.03", "O15 1.760 2.231 0.395 -1.32 -0.34", "O16 -0.670 2.490 -1.265 -1.29 +0.02", "O17 1.712 -3.046 0.462 -1.36 +0.19", "Zr18 0.178 -1.589 4.355 +2.66 -0.24"]}, "references": {"F_O(+1)": "One F lies on a 3-fold site of O, with 3 Zr at 2.17 to 2.30 Å and 6 O at 2.50 to 2.80 Å. The site of O that holds F is of kind 2 of 2, which has 3 Zr at 2.05 to 2.16 Å in the perfect crystal.", "Ga_Zr(-1)": "One Ga lies on a 7-fold site of Zr, with 6 O at 1.93 to 2.25 Å."}, "primitive_cell_Å": ["5.1534 0.0000 -0.0098", "0.0000 5.2249 0.0000", "-0.8617 0.0000 5.2606"], "supercell_matrix": [[-1, -2, -1], [1, -2, 1], [-2, 1, 1]], "nearest_image_Å": 12.5}, "run_times": ["r²SCAN relaxation in VASP, with core levels and a triplet's single point, 3 runs (144 to 145 atoms): 952 to 1,202 s each on 16 vCPUs (AMD EPYC).", "r²SCAN relaxation of the perfect cell in VASP, with core levels (144 atoms): 244 s on 16 vCPUs (Intel Xeon).", "r²SCAN single point in VASP, and its Bader charges in critic2, 4 runs (144 to 145 atoms): 314 to 491 s each on 16 vCPUs (AMD EPYC).", "r²SCAN single points without a core hole and with each, in VASP, from a semilocal warm-up, 4 runs (144 to 145 atoms): 432 to 827 s each on 16 vCPUs (AMD EPYC, Intel Xeon).", "HSE06 single point without a core hole, in VASP, from a semilocal warm-up, 4 runs (144 to 145 atoms): 681 to 1,337 s each on 16 vCPUs (AMD EPYC, Intel Xeon).", "HSE06 single point with a core hole, in VASP, from a semilocal warm-up, 7 runs (144 to 145 atoms): 877 to 1,632 s each on 16 vCPUs (AMD EPYC, Intel Xeon).", "PBEsol single points without a core hole and with each, in VASP, from a semilocal warm-up, 4 runs (144 to 145 atoms): 218 to 514 s each on 16 vCPUs (AMD EPYC, Intel Xeon).", "PBEsol single point without a core hole, in VASP, from a semilocal warm-up (144 atoms): 203 s on 16 vCPUs (AMD EPYC)."]}